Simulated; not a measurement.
{"material": "amorphous SiO₂/largely crystalline HfO₂ with an oxide layer of Ce", "family": "dipole layers between amorphous silica and largely crystalline hafnia", "design": {"dopant": "Ce", "codopant": null, "share": 50}, "added_cations_1e14_per_cm2": {"Ce": 7.26}, "method": "Learned potentials made this structure. NEP89 quenched the two films, and PET-MAD relaxed them, and then, with every mass set to 25 u, melted the middle of the stack at 5000 K, held it at 3200 K for 4.5 ps, cooled it to 1400 K in 9 ps and then to 100 K, and relaxed it. r²SCAN at 500 eV (PAW, Γ point, dipole correction) then relaxed it for up to 12 steps, towards 0.12 eV/Å. Atoms tagged 0 stayed where the potentials put them, and those tagged 2 moved as one body. The undoped stacks' and crystalline oxides' values were calculated beforehand in the DFT code, with the same PAW files. A threshold shift is the vacuum step of a blank, which is the same stack with a layer of HfO₂, less this stack's.", "check_against_measurements": "This method missed its check: for six elements, differences between mean shifts were 0.32 V off, where 0.25 was allowed and predicting no change gives 0.44. That supports a large change's direction, and not its size. The other quantities are unchecked. No measured shift was compared for Ce.", "limits": "There is no silicon channel, gate metal or fixed charge, and the layer was put at the interface by hand. The potentials have no explicit long-range electrostatics. PET-MAD's energies favour large dipoles more than r²SCAN's do, so it probably exaggerates differences between layers. The slab's free faces can set its gap. The melt's height is fixed by an assumed volume for each oxide, which the added thickness mostly repeats.", "note": "This is one small glass. Its step scatters from glass to glass by 0.6 to 1.2 V, depending on the layer, so only the mean of many is a prediction. A state's shares are as the DFT code divides it among the atoms, and another division would give other shares.", "zero_of_the_shifts": "The blank only adds HfO₂ to HfO₂, which should shift nothing, yet its vacuum step lies 0.26 ± 0.05 V from that of the stack with no layer, for an unknown cause. So the zero of these shifts is unsure by about that much, and those from the blank were mostly more negative than the measured ones.", "threshold_shift_of_all_cells_V": {"mean": -0.481, "standard_error": 0.057, "cells": 124, "mean_from_the_stack_with_no_layer": -0.22}, "r2SCAN": {"vacuum_step_hafnia_less_silica_eV": -1.19, "slab_gap_eV": 0.917, "highest_filled_state_shares": {"Si": 0.02, "O": 0.91, "Hf": 0.01, "Ce": 0.06}, "lowest_empty_state_shares": {"Si": 0.0, "O": 0.04, "Hf": 0.0, "Ce": 0.96}, "threshold_shift_V": -1.212, "largest_force_left_eV_per_angstrom": 0.759, "dopants": {"Ce": {"effective_coordination_number": 5.42, "oxygen_bond_angstrom": 2.243, "share_of_its_oxygens_on_Si": 0.42, "share_of_its_oxygens_on_Hf": 0.52}}, "Si_O_Si_bridges": 39, "oxygens_on_one_Si": 18, "O_O_bonds": 0}, "structure_from_the_learned_potentials": {"cell_angstrom": [10.5, 10.5, 30.0], "elements": "Si O O O O O Si Si Si O O Si O O O O Si O Si O O Si Si O O O Si O O Si O O Si Si O Si O Si O O Si Si Si O O O O O Si O O O O O O O O O Si O O O Si O Si O Si O O O Si O Hf Hf Hf O O O O O O O O O O O O Hf Hf Hf O O Hf Hf Hf O Hf Hf O Hf Hf O O O O O Hf O O O Hf Hf O Hf O O O Hf O Hf O O O O O O O O Hf O O O O O O Hf Hf Hf O Hf O O O O O O Ce Ce Ce Ce O O O O O O O Ce O Ce O O O Ce Ce O O O", "tags": "111000101110100101011000000101000111100011001001010100101011011010010101222211222112211111121122212121211122111121112212211112222212212122211122111111111111111111111111", "positions_angstrom": [[0.305, 4.87, 10.565], [9.269, 5.051, 9.968], [4.294, 9.347, 12.177], [1.648, 9.165, 5.86], [3.771, 7.743, 5.482], [7.476, 1.032, 6.123], [4.452, 0.421, 11.897], [8.667, 5.42, 8.536], [6.239, 0.598, 19.874], [0.073, 2.172, 13.708], [6.963, 1.735, 10.351], [5.131, 8.196, 6.269], [10.064, 7.914, 15.232], [7.151, 5.95, 8.416], [3.136, 3.356, 7.425], [7.939, 9.258, 15.943], [9.757, 3.975, 6.513], [8.354, 2.428, 12.428], [4.71, 3.02, 7.397], [4.612, 0.559, 10.273], [1.54, 4.366, 9.583], [0.182, 9.459, 6.476], [2.316, 7.725, 6.178], [6.136, 0.165, 8.145], [9.752, 8.157, 6.138], [8.655, 4.036, 7.702], [6.038, 0.501, 6.585], [3.507, 6.976, 12.662], [9.465, 2.635, 5.708], [9.656, 3.3, 12.942], [4.958, 1.707, 6.459], [1.26, 6.576, 5.759], [10.224, 6.617, 6.323], [4.408, 7.853, 11.629], [6.078, 5.704, 13.565], [5.742, 1.275, 9.375], [4.399, 5.578, 19.398], [5.891, 5.716, 7.427], [1.317, 1.88, 8.727], [0.708, 3.971, 7.23], [6.839, 2.138, 11.939], [5.897, 4.09, 13.838], [0.189, 0.71, 8.885], [9.818, 6.382, 7.895], [7.462, 7.657, 14.165], [0.458, 9.828, 8.052], [9.933, 0.17, 5.76], [1.316, 8.603, 12.392], [9.016, 1.282, 6.476], [0.099, 3.692, 11.653], [6.062, 6.858, 6.253], [0.068, 0.222, 10.446], [9.345, 1.273, 8.097], [4.539, 5.926, 8.319], [3.748, 7.654, 10.161], [2.402, 7.455, 7.788], [0.639, 6.38, 11.038], [9.585, 5.311, 5.585], [8.703, 8.642, 14.636], [4.508, 4.025, 14.69], [4.741, 8.423, 7.84], [5.962, 7.457, 11.733], [2.107, 7.555, 13.351], [5.104, 2.772, 8.941], [6.997, 6.845, 12.842], [5.697, 9.625, 5.762], [1.774, 3.389, 8.296], [5.856, 3.061, 17.086], [5.662, 4.224, 6.827], [0.642, 7.561, 18.807], [3.788, 7.325, 8.595], [5.96, 3.456, 12.328], [4.442, 4.52, 24.078], [7.942, 9.772, 24.097], [6.192, 1.855, 22.982], [7.942, 0.74, 22.704], [7.572, 0.046, 19.096], [2.432, 4.748, 20.643], [6.194, 8.478, 24.466], [4.443, 3.267, 22.494], [7.946, 8.522, 22.511], [5.226, 8.129, 18.656], [2.77, 7.543, 20.663], [6.19, 5.667, 24.511], [6.189, 0.421, 24.518], [9.837, 9.904, 20.181], [10.152, 0.292, 17.144], [4.449, 8.889, 20.403], [6.567, 8.165, 16.976], [7.969, 3.54, 20.387], [7.923, 7.674, 18.79], [4.442, 0.739, 22.696], [9.629, 6.143, 19.076], [6.248, 6.208, 19.276], [4.442, 9.774, 24.093], [0.942, 0.741, 22.697], [0.942, 4.521, 24.084], [0.853, 3.485, 20.351], [4.445, 8.519, 22.51], [9.527, 1.009, 18.905], [7.941, 4.52, 24.082], [1.934, 6.888, 16.624], [2.692, 0.424, 24.514], [8.282, 2.547, 18.636], [3.755, 2.986, 18.712], [6.182, 4.547, 20.65], [2.694, 7.11, 22.991], [9.689, 3.228, 24.457], [9.641, 2.099, 20.836], [2.789, 10.078, 20.616], [4.217, 3.826, 20.468], [1.138, 8.877, 20.284], [9.695, 8.48, 24.467], [8.054, 8.812, 20.44], [9.573, 7.395, 20.852], [0.732, 4.838, 18.686], [7.943, 5.995, 22.698], [9.692, 1.858, 22.986], [1.477, 6.164, 13.87], [9.694, 7.111, 22.992], [2.694, 5.668, 24.511], [2.622, 8.336, 14.669], [6.315, 1.998, 20.687], [1.86, 9.778, 18.414], [2.69, 2.192, 20.846], [2.694, 3.228, 24.449], [0.938, 3.268, 22.5], [9.693, 0.423, 24.518], [2.692, 1.857, 22.98], [7.942, 3.268, 22.497], [7.872, 5.035, 18.944], [9.692, 5.668, 24.512], [0.944, 5.993, 22.698], [3.054, 1.07, 12.38], [0.943, 8.518, 22.51], [2.826, 1.084, 19.011], [0.942, 9.775, 24.093], [6.193, 7.11, 22.99], [6.191, 3.226, 24.451], [3.92, 3.231, 16.609], [4.813, 0.325, 19.154], [9.708, 3.287, 16.274], [4.444, 5.993, 22.693], [2.692, 8.48, 24.464], [3.782, 5.213, 16.998], [0.896, 2.0, 18.865], [1.14, 8.964, 16.453], [3.975, 6.477, 15.328], [1.007, 0.456, 12.702], [0.784, 1.937, 16.06], [6.211, 9.891, 20.988], [6.262, 7.397, 20.91], [5.014, 8.161, 15.805], [9.473, 4.611, 13.844], [5.875, 0.939, 12.551], [7.103, 3.548, 14.73], [1.88, 3.742, 15.845], [7.661, 3.995, 16.764], [9.678, 4.68, 20.62], [9.888, 8.055, 11.418], [1.198, 0.065, 14.78], [9.235, 9.328, 13.221], [6.436, 6.208, 17.078], [2.476, 6.11, 18.694], [0.212, 5.395, 15.486], [8.357, 6.727, 11.974], [2.904, 1.443, 16.901], [9.336, 5.86, 17.005]]}, "structure_after_r2SCAN": {"cell_angstrom": [10.5, 10.5, 30.0], "elements": "Si O O O O O Si Si Si O O Si O O O O Si O Si O O Si Si O O O Si O O Si O O Si Si O Si O Si O O Si Si Si O O O O O Si O O O O O O O O O Si O O O Si O Si O Si O O O Si O Hf Hf Hf O O O O O O O O O O O O Hf Hf Hf O O Hf Hf Hf O Hf Hf O Hf Hf O O O O O Hf O O O Hf Hf O Hf O O O Hf O Hf O O O O O O O O Hf O O O O O O Hf Hf Hf O Hf O O O O O O Ce Ce Ce Ce O O O O O O O Ce O Ce O O O Ce Ce O O O", "tags": "111000101110100101011000000101000111100011001001010100101011011010010101222211222112211111121122212121211122111121112212211112222212212122211122111111111111111111111111", "positions_angstrom": [[0.312, 4.85, 10.521], [9.274, 4.998, 9.947], [3.856, 9.543, 12.117], [1.648, 9.165, 5.86], [3.771, 7.743, 5.482], [7.476, 1.032, 6.123], [4.473, 0.544, 11.892], [8.667, 5.42, 8.536], [6.31, 0.444, 19.681], [0.219, 2.12, 13.564], [7.039, 1.629, 10.283], [5.131, 8.196, 6.269], [10.12, 7.809, 15.037], [7.151, 5.95, 8.416], [3.136, 3.356, 7.425], [7.874, 9.057, 15.726], [9.757, 3.975, 6.513], [8.445, 2.273, 12.389], [4.71, 3.02, 7.397], [4.624, 0.6, 10.268], [1.575, 4.416, 9.545], [0.182, 9.459, 6.476], [2.316, 7.725, 6.178], [6.136, 0.165, 8.145], [9.752, 8.157, 6.138], [8.655, 4.036, 7.702], [6.038, 0.501, 6.585], [3.468, 7.061, 12.567], [9.465, 2.635, 5.708], [9.752, 3.197, 12.794], [4.958, 1.707, 6.459], [1.26, 6.576, 5.759], [10.224, 6.617, 6.323], [4.314, 8.06, 11.623], [5.925, 5.67, 12.99], [5.758, 1.28, 9.351], [4.487, 5.416, 19.218], [5.891, 5.716, 7.427], [1.317, 1.88, 8.727], [0.708, 3.971, 7.23], [6.945, 1.989, 11.877], [5.937, 4.13, 13.57], [0.189, 0.71, 8.885], [9.818, 6.382, 7.895], [7.642, 7.205, 14.062], [0.458, 9.828, 8.052], [9.933, 0.17, 5.76], [1.198, 8.587, 12.326], [9.016, 1.282, 6.476], [0.157, 3.551, 11.472], [6.062, 6.858, 6.253], [0.099, 0.187, 10.434], [9.345, 1.273, 8.097], [4.539, 5.926, 8.319], [3.768, 7.732, 10.137], [2.402, 7.455, 7.788], [0.561, 6.367, 11.043], [9.585, 5.311, 5.585], [8.697, 8.41, 14.491], [4.566, 3.98, 14.445], [4.741, 8.423, 7.84], [5.907, 7.975, 11.877], [2.034, 7.546, 13.254], [5.104, 2.772, 8.941], [6.932, 6.894, 12.608], [5.697, 9.625, 5.762], [1.774, 3.389, 8.296], [5.944, 2.725, 16.691], [5.662, 4.224, 6.827], [0.72, 7.422, 18.594], [3.788, 7.325, 8.595], [6.021, 3.282, 12.178], [4.525, 4.366, 23.871], [8.025, 9.619, 23.889], [6.275, 1.702, 22.774], [8.025, 0.587, 22.497], [7.658, -0.091, 18.925], [2.508, 4.596, 20.43], [6.276, 8.325, 24.258], [4.526, 3.114, 22.286], [8.028, 8.368, 22.304], [5.265, 7.972, 18.436], [2.852, 7.393, 20.443], [6.273, 5.514, 24.304], [6.272, 0.268, 24.31], [9.927, 9.753, 19.975], [10.224, 0.13, 16.97], [4.514, 8.743, 20.207], [6.511, 7.918, 16.75], [8.062, 3.388, 20.194], [7.986, 7.525, 18.607], [4.525, 0.586, 22.489], [9.699, 6.009, 18.897], [6.334, 6.039, 19.12], [4.524, 9.621, 23.886], [1.024, 0.588, 22.49], [1.025, 4.368, 23.876], [0.931, 3.346, 20.151], [4.527, 8.366, 22.302], [9.597, 0.86, 18.738], [8.023, 4.366, 23.874], [1.96, 6.675, 16.416], [2.775, 0.271, 24.307], [8.364, 2.402, 18.424], [3.899, 2.823, 18.499], [6.273, 4.392, 20.476], [2.776, 6.956, 22.783], [9.771, 3.074, 24.25], [9.724, 1.947, 20.623], [2.847, 9.94, 20.423], [4.308, 3.677, 20.272], [1.211, 8.71, 20.104], [9.778, 8.327, 24.26], [8.124, 8.671, 20.239], [9.665, 7.264, 20.649], [0.796, 4.681, 18.476], [8.025, 5.842, 22.491], [9.774, 1.705, 22.778], [1.564, 6.087, 13.729], [9.776, 6.958, 22.784], [2.777, 5.515, 24.304], [2.538, 8.307, 14.582], [6.39, 1.848, 20.48], [1.963, 9.614, 18.214], [2.78, 2.051, 20.624], [2.776, 3.075, 24.242], [1.02, 3.114, 22.292], [9.776, 0.27, 24.311], [2.775, 1.704, 22.772], [8.024, 3.115, 22.289], [7.964, 4.875, 18.779], [9.775, 5.515, 24.304], [1.026, 5.839, 22.49], [3.241, 1.452, 12.43], [1.025, 8.365, 22.302], [2.908, 0.938, 18.813], [1.025, 9.621, 23.885], [6.276, 6.957, 22.782], [6.274, 3.073, 24.243], [4.022, 3.071, 16.41], [4.884, 0.17, 18.962], [9.752, 3.232, 16.029], [4.526, 5.84, 22.486], [2.775, 8.327, 24.256], [3.886, 5.031, 16.824], [0.978, 1.855, 18.649], [1.148, 8.822, 16.326], [3.807, 6.201, 15.052], [1.302, 0.474, 12.595], [0.851, 1.844, 15.923], [6.278, 9.748, 20.798], [6.33, 7.27, 20.705], [5.042, 7.804, 15.488], [9.575, 4.566, 13.588], [5.989, 0.778, 12.501], [7.186, 3.851, 14.507], [1.973, 3.646, 15.641], [7.697, 3.87, 16.6], [9.769, 4.536, 20.445], [9.823, 8.121, 11.25], [1.228, 0.009, 14.593], [9.078, 9.131, 13.042], [6.51, 5.983, 16.959], [2.556, 5.937, 18.485], [0.233, 5.255, 15.34], [8.157, 6.87, 11.532], [2.955, 1.31, 16.7], [9.383, 5.804, 16.843]]}, "run_times": ["melt and quench of 2 cells with the learned potential PET-MAD, 64 runs (168 atoms): 2,114 to 5,692 s each on 4 vCPUs (AMD EPYC, Intel Xeon).", "r²SCAN relaxation, 128 runs (168 atoms): 595 to 18,327 s each on 16 vCPUs (AMD EPYC, Intel Xeon).", "HSE06 single point, 4 runs (168 atoms): 548 to 1,435 s each on 16 vCPUs (AMD EPYC, Intel Xeon)."]}